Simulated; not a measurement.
{"property": "XPS core-level shifts at a defect", "host": "β-Ga₂O₃", "formula": "Ga2O3", "space_group": "C2/m", "defect": "Al on a site of Ga next to an interstitial O", "symbol": "Al_Ga–O_i(-2)", "charge": -2, "series": ["Core-level shifts of Al in β-Ga₂O₃", "Core-level shifts of the host's atoms around a guest on a site of Ga next to an interstitial O in β-Ga₂O₃"], "method": "Every value is calculated by DFT, and not measured, in the plane-wave PAW program VASP 6.6.1. The cell has 170 sites, on a lattice from r²SCAN in our DFT code, with one mean-value k-point, a cutoff of 410 eV, a finer grid for the density than usual and the PAW files Al_GW, Ga_d_GW and O. The start is the lowest state of this charge in an earlier search of many sites, shapes and spins, in r²SCAN and HSE06. Its relaxation is in the meta-GGA r²SCAN, as a closed shell. That state's bonds, charges and core levels are used to choose at most three atoms, within 5.5 Å of the defect. On that structure, r²SCAN, the screened hybrid HSE06 and the GGA PBEsol give each one's binding energy as the difference of two total energies (ΔSCF), without and with a whole core hole. Its electron leaves the cell, the valence electrons relax, and the atoms and the other core electrons are held. The hole has no spin, and there is no spin–orbit coupling. Such an energy holds a constant of the PAW file, so only its shift is given, from a reference in the same supercell. Our own code aligns each cell with the perfect one by its far atoms' core levels, and takes out the potential of a charged defect's images, as Kumagai and Oba's point charges (Phys. Rev. B 89, 195205) in the crystal's calculated static permittivity. Bader charges are from critic2, with the smooth valence density summed in the whole density's basins, so they can differ from all-electron ones. The warm-ups start from neutral atoms' density, which in a charged cell draws a harmless warning from VASP's mixer (BRMIX).", "definitions": "A positive shift is to a higher binding energy. It's that between two peaks of one sample, with one Fermi level, in the limit of few defects. A defect that moves the Fermi level also moves all the peaks together, which isn't counted. A charged defect's own potential is counted, with no screening by free carriers or by a nearby defect of the other sign. The initial-state part is from the Kohn–Sham core level in the ground state, and the screening part is the rest, which is negative where the electrons screen the hole better than at the reference. The final state is the one that an SCF with a closed shell reached, and there are no satellites, widths or intensities. Few atoms lie beside a dilute defect, so a shift doesn't show that its peak could be seen. A small v is a vacancy.", "lab_check": "This method missed its lab check, whose mark was a mean miss of 25%. On 36 shifts of a host's atom with one or two known bonds changed, r²SCAN's mean miss was 0.63 eV, or 56% of the measured shifts' mean size (59% in HSE06 and 52% in PBEsol). Of the 34 that were measured at 0.3 eV or more, it gave 33 the right sign and 1 almost no shift, but it gave the smaller shift of Si–H in silicon the wrong sign. All are lines of O, C, Si, Ge or As, so no metal's line was checked, and none was measured at a lone defect in a bulk crystal. They are of the same bond at a surface, at an interface or in a film, where its strain, screening and charge differ. Our shift was too large in 13 of the 14 where our defect was charged (mostly O–H), and too small in 15 of the 22 where it was neutral. On 6 shifts between two forms of a guest, mostly in heavily doped or implanted samples, r²SCAN's mean miss was 2.55 eV (89%), with every sign right. Most of that miss is from two shifts in SiO₂ between forms of opposite charge, which it made about 2.5 times too large.", "known_error": "In our tests in r²SCAN, a cell about twice as large moved 35 shifts at 16 charged defects by a mean 0.02 eV (1.5% of their mean size) and at most 0.08, and 12 shifts at 6 neutral ones by a mean 0.04 eV (6%) and at most 0.15, at a deep defect in silicon. A cutoff of 600 eV with harder PAW files for the light elements moved 20 shifts by a mean 0.01 eV (0.7%). Like atoms' core levels in the perfect cells differ by up to 0.04 eV, and mostly by under 0.01, so a shift of under 0.1 eV means little. Searching 61 defects again, with three times the random moves, found a lower state at 7 of their 183 stable charges (4%).", "notes": ["In our tests on a few gas molecules, the frozen core of this PAW file for Al put two Al 2p shifts a mean 0.15 eV (12%) off all-electron ΔSCF's in PySCF."], "lines": [{"line": "Al 2p", "atom": "Al2", "which": "the defect's own Al", "neighbours_in_r²SCAN": "6 O at 1.76 to 1.98 Å", "Bader_charge_in_r²SCAN_e": 2.53, "against": "the line of Al_Ga(0) in the same crystal", "shift_eV": {"r²SCAN": -1.08, "HSE06": -1.1, "PBEsol": -1.05}, "agreement_between_methods": "The three methods agree on the sign. They span 0.05 eV, or 5% of their mean size.", "parts_in_r²SCAN_eV": {"initial_state": -1.08, "screening": 0.0}, "alignment_and_images_included_in_r²SCAN_eV": -0.51, "reference_sites_in_r²SCAN": [{"neighbours": "6 O at 1.88 to 2.00 Å", "Bader_charge_e": 2.53}], "shift_in_r²SCAN_in_a_cell_of_340_sites_eV": -1.1}, {"line": "O 1s", "atom": "O1", "which": "part of the defect itself, on no site of O's own or sharing one", "neighbours_in_r²SCAN": "4 Ga at 2.03 to 2.07 Å and 3 O at 2.38 to 2.41 Å", "Bader_charge_in_r²SCAN_e": -1.34, "against": "the mean line of O's sites in the perfect crystal", "shift_eV": {"r²SCAN": -2.26, "HSE06": -2.28, "PBEsol": -2.15}, "agreement_between_methods": "The three methods agree on the sign. They span 0.13 eV, or 6% of their mean size.", "parts_in_r²SCAN_eV": {"initial_state": -2.01, "screening": -0.25}, "alignment_and_images_included_in_r²SCAN_eV": -0.52, "reference_sites_in_r²SCAN": [{"share": 0.33, "neighbours": "4 Ga at 1.87 to 2.08 Å", "Bader_charge_e": -1.31, "shift_from_the_mean_eV": 0.1}, {"share": 0.33, "neighbours": "3 Ga at 1.84 to 1.94 Å", "Bader_charge_e": -1.3, "shift_from_the_mean_eV": 0.12}, {"share": 0.33, "neighbours": "3 Ga at 1.84 to 1.94 Å", "Bader_charge_e": -1.3, "shift_from_the_mean_eV": -0.22}], "shift_in_r²SCAN_in_a_cell_of_340_sites_eV": -2.32}, {"line": "Ga 2p", "atom": "Ga10", "which": "the Ga whose bonds the defect changes most, or one of several such, which is on or near a site of its own, 2.1 Å from the nearest part of the defect", "neighbours_in_r²SCAN": "5 O at 1.85 to 2.06 Å", "Bader_charge_in_r²SCAN_e": 1.94, "against": "the line of Ga on the same kind of site in the perfect crystal", "shift_eV": {"r²SCAN": -1.02, "HSE06": -1.04, "PBEsol": -1.02}, "shift_from_the_mean_line_of_all_its_sites_eV": {"r²SCAN": -0.98, "HSE06": -0.99, "PBEsol": -0.95}, "agreement_between_methods": "The three methods agree on the sign. They span 0.02 eV, or 2% of their mean size.", "parts_in_r²SCAN_eV": {"initial_state": -1.03, "screening": 0.01}, "alignment_and_images_included_in_r²SCAN_eV": -0.52, "reference_sites_in_r²SCAN": [{"is_this_atom's": true, "share": 0.5, "neighbours": "4 O at 1.84 to 1.87 Å", "Bader_charge_e": 1.91, "shift_from_the_mean_eV": 0.04}, {"share": 0.5, "neighbours": "6 O at 1.94 to 2.08 Å", "Bader_charge_e": 2.0, "shift_from_the_mean_eV": -0.04}], "shift_in_r²SCAN_in_a_cell_of_340_sites_eV": -1.07}], "structure_in_r²SCAN": {"shape": "One O lies between the sites, with 4 Ga at 2.03 to 2.07 Å and 3 O at 2.38 to 2.41 Å. One Al lies on a 6-fold site of Ga, with 6 O at 1.76 to 1.98 Å. Those two atoms are 4.02 Å apart. Of the host's other atoms, these have drawn together: O–Ga from 3.30 to 2.17 Å. The site of Ga that holds Al is of kind 2 of 2, which has 6 O at 1.94 to 2.08 Å in the perfect crystal.", "largest_force_eV_per_Å": 0.02, "triplet_above_the_closed_shell_at_this_structure_and_k_point_eV": 3.18, "nearest_and_most_shifted_atoms": {"columns": "atom, x, y and z (Å from the defect's middle), Bader charge (e), and initial-state shift (eV; Al 2p, Ga 2p and O 1s) from its own site in the perfect crystal, or for one of the defect's own atoms from its reference", "rows": ["O1 -0.691 1.560 1.061 -1.34 -2.01", "Al2 0.691 -1.559 -1.061 +2.53 -1.08", "O3 0.557 -0.238 0.096 -1.41 -1.63", "O4 2.552 -1.566 -0.747 -1.38 -0.83", "O5 0.313 -2.970 0.172 -1.39 -0.76", "O6 0.793 -2.984 -2.350 -1.40 -0.54", "O7 0.798 -0.133 -2.402 -1.39 -1.20", "O8 -1.214 -1.515 -1.597 -1.39 -0.76", "Ga9 -2.380 1.583 -0.074 +1.93 -0.72", "Ga10 0.515 0.123 1.906 +1.94 -1.03", "Ga11 0.506 1.551 -0.621 +1.97 -0.70", "Ga12 0.519 2.998 1.921 +1.94 -0.99", "O13 0.582 3.328 0.112 -1.30 -1.37", "O14 -3.016 1.584 1.685 -1.28 -0.90", "O15 1.668 1.558 2.296 -1.31 -1.05", "O16 -1.183 1.576 -1.604 -1.30 -0.65", "O17 0.799 3.234 -2.431 -1.31 -1.14"]}, "references": {"Al_Ga(0)": "One Al lies on a 6-fold site of Ga, with 6 O at 1.88 to 2.00 Å. The site of Ga that holds Al is of kind 2 of 2, which has 6 O at 1.94 to 2.07 Å in the perfect crystal."}, "primitive_cell_Å": ["0.0000 3.0398 0.0000", "-1.3888 0.0000 5.6410", "6.1283 -1.5199 0.0022"], "supercell_matrix": [[-2, -2, -1], [-4, 1, 0], [1, -1, -2]], "nearest_image_Å": 12.6}, "run_times": ["r²SCAN relaxation in VASP, with core levels and a triplet's single point, 2 runs (170 to 171 atoms): 2,070 to 2,228 s each on 16 vCPUs (AMD EPYC).", "r²SCAN relaxation of the perfect cell in VASP, with core levels (170 atoms): 1,010 s on 16 vCPUs (AMD EPYC).", "r²SCAN single point in VASP, and its Bader charges in critic2, 3 runs (170 to 171 atoms): 557 to 876 s each on 16 vCPUs (AMD EPYC).", "r²SCAN single points without a core hole and with each, in VASP, from a semilocal warm-up, 4 runs (170 to 171 atoms): 685 to 2,180 s each on 16 vCPUs (AMD EPYC).", "HSE06 single point without a core hole, in VASP, from a semilocal warm-up, 3 runs (170 to 171 atoms): 2,395 to 2,466 s each on 16 vCPUs (AMD EPYC).", "HSE06 single point with a core hole, in VASP, from a semilocal warm-up, 9 runs (170 to 171 atoms): 2,048 to 3,707 s each on 16 vCPUs (AMD EPYC, Intel Xeon).", "PBEsol single points without a core hole and with each, in VASP, from a semilocal warm-up, 4 runs (170 to 171 atoms): 481 to 1,187 s each on 16 vCPUs (AMD EPYC, Intel Xeon).", "PBEsol single point without a core hole, in VASP, from a semilocal warm-up (170 atoms): 371 s on 16 vCPUs (AMD EPYC).", "r²SCAN relaxation in VASP, with core levels and a triplet's single point, 2 runs (340 to 341 atoms): 5,539 to 9,399 s each on 32 vCPUs (AMD EPYC, Intel Xeon).", "r²SCAN relaxation of the perfect cell in VASP, with core levels (340 atoms): 2,040 s on 32 vCPUs (AMD EPYC).", "r²SCAN single points without a core hole and with each, in VASP, from a semilocal warm-up, 4 runs (340 to 341 atoms): 3,074 to 8,244 s each on 32 vCPUs (AMD EPYC)."]}